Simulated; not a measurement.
{"formula": "FeCo3Si4", "space_group": "R3", "property": "Bader charges", "method": {"name": "r²SCAN, with Bader's analysis of the density", "program": "our DFT code", "known_error": "In our tests on over 100 crystals, our DFT code's and VASP's mean charges of an element differed by 0.01 e in the median, and by about 0.3 e at most, in perchlorates, where our DFT code's match a calculation with all the electrons."}, "notes": ["Sites are numbered by element in the order of the structure's list, and are given only where an element's atoms differ by 0.05 e or more.", "A range is over the atoms of one site, which the magnetic order or its distortion makes unlike.", "A Bader charge is not an oxidation state: in a salt it's usually smaller, and in an alloy it also counts how the atoms share the space.", "Our own script averages the atoms' charges, and gives any maximum of the density on a bond between two like atoms of a non-metal or metalloid to those atoms.", "Electrons between the atoms, as in an electride, count as an atom's unless the density has a maximum there.", "The remaining notes are on the crystal's structure and ground state.", "r²SCAN puts the magnetic metals Cr, Fe and Co too low in energy beside many of their compounds, so one that has been made can seem unstable, most of all where that element is among its competing phases.", "r²SCAN can give a metal moments that are too large, or that the real one lacks, and can choose the wrong order."], "caution": "The crystal's structure or ground state is in some doubt; see the notes after the results.", "values": {"mean_charges_e": {"Fe": -0.31, "Co": -0.45, "Si": 0.42}, "charges_of_unlike_sites_e": {"Fe": {"from": -0.36, "to": -0.27}, "Si1": 0.44, "Si2": 0.41}, "mean_basin_volumes_Å3": {"Fe": 10.8, "Co": 10.9, "Si": 10.5}}, "structure": {"cell": {"a": 6.225, "c": 7.638}, "sites": [["Fe", "3a", 0, 0, 0], ["Co", "9b", 0.0226, 0.7658, 0.4782], ["Si", "3a", 0, 0, 0.7033], ["Si", "9b", 0.1068, 0.3958, 0.9095]], "relaxed_in": "r²SCAN", "starting_structure": "a calculated one from the Open Quantum Materials Database"}, "ground_state": {"method": "r²SCAN", "program": "our DFT code", "energy_above_hull_meV_per_atom": 10, "magnetic_order": "antiferromagnetic"}, "notes_on_the_results": {"notes": ["The remaining notes are on the crystal's structure and ground state.", "In its magnetic order, a distortion shifts atoms by up to 0.02 Å, which is averaged out in the structure that is given."]}, "run_times": {"this_property": ["Our DFT code, r²SCAN single point with Bader charges (32 atoms, 256 k-points, spin-polarised): 2.7 min on 16 vCPUs (AMD EPYC)."]}}